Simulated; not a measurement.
{"formula": "Sc3IrIn3Sn2", "space_group": "P-62m", "property": "relaxed structure and formation energy", "method": {"name": "r²SCAN", "program": "dft", "known_error": "On alloys and other crystals with few anions or none in our tests, it missed measured formation enthalpies by 0.05 eV per atom and volumes by 1.5% on average. Its competing phases and elements may have used any of our builds. Put on one zero, their energies agreed within 0.13 meV per atom in nine of ten, but about one magnetic run in fifty ended in another state."}, "notes": ["A learned potential took the relaxation's first steps, and DFT finished it. No distortion of lower symmetry was looked for, except any that an order of spins or orbitals brings, so the crystal may be unstable against one.", "The values with spin–orbit coupling rest on a further run, with no atom moved. All the others leave it out.", "The hull is built from a list of measured and predicted phases of these elements, in the same method. Most of those were relaxed by a learned potential and then loosely by DFT, which in a few left the potential's cell as it was.", "In our tests the cohesive energies of 22 transition metals missed by 0.4 eV per atom on average, and a compound carries its elements' errors in proportion.", "The states at the Fermi level are averaged over about 0.1 eV.", "Our list of phases has no other structure of this formula, so none was compared.", "r²SCAN puts grey tin, the reference for Sn, about 0.1 eV per atom too far below white tin, the metal (against the real difference in Mehl et al., arXiv:2010.07168). So a metal's formation energy can be about 0.1 eV too high for each Sn atom, as our fit to measured intermetallics also finds, with a wide scatter. That changes its energy above the hull only where elemental Sn is a competing phase."], "values": {"formation_energy_eV_per_atom": -0.595, "energy_above_hull_meV_per_atom": 22, "cohesive_energy_eV_per_atom": 4.25, "band_gap_eV": 0.0, "states_at_fermi_level_per_eV_per_atom": 0.31, "unenhanced_sommerfeld_coefficient_mJ_per_K2_per_mol_of_atoms": 0.72, "density_g_per_cm3": 7.58, "volume_Å3_per_atom": 22.11, "magnetic_order": "none", "formation_energy_with_spin_orbit_eV_per_atom": -0.596, "band_gap_with_spin_orbit_eV": 0.0, "states_at_fermi_level_with_spin_orbit_per_eV_per_atom": 0.31, "dimensions_of_bonding": 3, "is_polar": false, "nearest_neighbours_Å": {"Ir–In": 2.76, "Sc–Ir": 2.81, "In–Sn": 2.86}, "neighbours": {"Sc": "1 Ir at 2.81 Å, 4 Sn at 3.13 Å and 6 In (4 at 3.24 and 2 at 3.50 Å)", "Ir": "6 In at 2.76 Å and 3 Sc at 2.81 Å", "In": "2 Ir at 2.76 Å, 2 Sn at 2.86 Å, 2 In at 3.07 Å and 6 Sc (4 at 3.24 and 2 at 3.50 Å) [distorted cuboctahedron]", "Sn": "3 In at 2.86 Å and 6 Sc at 3.13 Å"}, "shortest_distances_of_other_pairs_Å": {"Sc–Sc": 3.99}, "lowest_mixture_of_other_formulas": [{"formula": "ScIn3", "space_group": "Pm-3m", "share_of_atoms": 0.444, "formation_energy_eV_per_atom": -0.396, "structure_is_from": "the Materials Project"}, {"formula": "ScIrSn", "space_group": "P-62m", "share_of_atoms": 0.333, "formation_energy_eV_per_atom": -0.862, "structure_is_by_analogy": true}, {"formula": "ScSn", "space_group": "I4_1/amd", "share_of_atoms": 0.222, "formation_energy_eV_per_atom": -0.695, "structure_is_by_analogy": true}], "energy_above_that_mixture_meV_per_atom": 22}, "structure": {"cell": {"a": 7.368, "c": 4.233}, "sites": [["Sc", "3f", 0.3808, 0, 0], ["Ir", "1a", 0, 0, 0], ["In", "3g", 0.7596, 0, 0.5], ["Sn", "2d", "1/3", "2/3", 0.5]], "relaxed_in": "r²SCAN", "before_relaxation": {"source": "a calculated one from the Alexandria database", "space_group": "P-62m", "cell": {"a": 7.42, "c": 4.229}, "sites": [["Sc", "3f", 0.3816, 0, 0], ["Ir", "1a", 0, 0, 0], ["In", "3g", 0.7584, 0, 0.5], ["Sn", "2d", "1/3", "2/3", 0.5]]}}, "notes_on_the_results": {"notes": ["The formation energy is relative to hcp Sc (ferromagnetic in r²SCAN, unlike the real metal; the moments lower that metal by about 40 meV per Sc atom), fcc Ir, tetragonal In and grey Sn.", "No lower state came from starting with parallel spins."]}, "run_times": {"relaxation_and_ground_state": ["The learned potential PET-MAD, first guess at the structure, which DFT may not use (9 atoms): 16 s on 4 vCPUs (AMD EPYC).", "r²SCAN single point, 5 runs (9 atoms): from 8 s (54 k-points, spin-polarised) to 21 s (225 k-points, spin-polarised, light settings) on 4 vCPUs (AMD EPYC), summing to 61 s.", "r²SCAN relaxation (9 atoms, 225 k-points, 5 steps): 22 s on 4 vCPUs (AMD EPYC).", "r²SCAN single point with band energies (9 atoms, 243 k-points, bands at 120 k-points): 14 s on 16 vCPUs (Intel Xeon).", "r²SCAN single point with density of states (9 atoms, 112 k-points, 896-point k-mesh for the density of states): 23 s on 4 vCPUs (AMD EPYC).", "r²SCAN+SOC single point with density of states (9 atoms, 112 k-points, 896-point k-mesh for the density of states): 29 s on 16 vCPUs (AMD EPYC).", "Together these used 20 vCPU-minutes."]}}